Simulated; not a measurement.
{"formula": "YNiZn", "space_group": "Pnma", "property": "plasma frequency and Fermi velocity", "method": {"name": "r²SCAN", "program": "The DFT code and BoltzTraP2 26.3.1", "known_error": "In our tests on 28 metals, its plasma frequencies missed the measured ones by 13% in the median and were mostly too high, most of all in the magnets Fe and FeSn, at 1.7 and 2.6 times the measured."}, "notes": ["BoltzTraP2 interpolated the bands from 440 irreducible k-points. The sums over the Fermi surface are at 300 K, without spin–orbit coupling. The plasma frequency is Drude's, unscreened. All electrons are taken to have one mean free path λ, which isn't calculated. Correlations that make electrons heavier are left out."], "structure": {"cell": {"a": 6.739, "b": 3.978, "c": 7.853}, "sites": [["Y", "4c", 0.0405, 0.25, 0.1854], ["Ni", "4c", 0.2627, 0.25, 0.8786], ["Zn", "4c", 0.1392, 0.25, 0.5608]], "relaxed_in": "r²SCAN", "starting_structure": "a calculated one from the Open Quantum Materials Database"}, "values": {"plasma_frequency_eV": 3.84, "rms_fermi_velocity_1e5_m_per_s": 4.3, "resistivity_times_mean_free_path_1e-16_ohm_m2": 15.4, "lowest_plasma_frequency_eV": 2.48, "highest_plasma_frequency_eV": 4.77, "resistivity_times_mean_free_path_along_best_axis_1e-16_ohm_m2": 9.78, "resistivity_times_mean_free_path_along_worst_axis_1e-16_ohm_m2": 37.2}, "ground_state": {"method": "r²SCAN", "program": "dft", "energy_above_hull_meV_per_atom": 0, "magnetic_order": "none"}, "notes_on_the_results": {"notes": ["The plasma frequency is 4.77 eV along b, 3.91 along a and 2.48 along c, with a root mean square of 3.84. On their own k-mesh, these sums have 0.54 states per eV and atom at the Fermi level.", "The resistivity times λ is 9.78 × 10⁻¹⁶ Ω m² along b, 15.2 along a and 37.2 along c, with a harmonic mean of 15.4."]}, "run_times": {"this_property": ["r²SCAN single point with band energies, 5 runs (12 atoms, 224 k-points): from 10 s (bands at 75 k-points) to 18 s (bands at 320 k-points) on 16 vCPUs, summing to 74 s.", "BoltzTraP2, band interpolation and Boltzmann transport, 3 runs (12 atoms, 8 bands): from 3 s (168 irreducible k-points) to 4 s (440 irreducible k-points) on 4 vCPUs (AMD EPYC), summing to 11 s.", "Together these used 20 vCPU-minutes."]}}